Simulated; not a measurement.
{"formula": "Fr2PaBr6", "space_group": "Fm-3m", "property": "refractive index and optical absorption", "method": {"name": "r²SCAN+rVV10 by independent particles, moved to HSE06's gap, without excitons, local fields, phonons or spin–orbit coupling", "program": "dft", "known_error": "We have no test on magnets, and in our tests on 54 other crystals with direct gaps over 1.2 eV, it missed the refractive index measured below the gap by 3% on average."}, "notes": ["Spin–orbit coupling, which is left out, splits a partly filled f shell, and may change the gap and this spectrum markedly.", "The onsets share the error of HSE06's gap. We have no test on such magnets, and in our tests on four magnetic dioxides of actinides HSE06 missed the measured gap by 0.3 eV on average.", "The remaining notes are on the crystal's structure and ground state.", "Nearly all the compounds of Fr from which the hull is built are copies of like elements' compounds, so a missing competing phase is likelier than usual.", "Few compounds of Pa have been made, so a missing competing phase is likelier than usual.", "A partly filled 5f shell has several states in r²SCAN, and a calculation can end in one that is up to 0.1 eV per atom above the lowest, with another gap and another ranking of the magnetic orders.", "r²SCAN puts the filled 5f levels of protactinium too high and the empty ones too low, so the real gap may be much wider than r²SCAN's, as it was by 1.5 to 2 eV in our tests of three dioxides.", "With spin–orbit coupling a gap in r²SCAN+rVV10 is usually too narrow, so it needn't be nearer the real one than the gap without.", "r²SCAN+rVV10 can choose the wrong magnetic order, or give one to a crystal that really has none."], "caution": "Some of these results are doubtful; see the notes after them.", "structure": {"cell": {"a": 11.131}, "sites": [["Fr", "8c", 0.25, 0.25, 0.25], ["Pa", "4a", 0, 0, 0], ["Br", "24e", 0.2513, 0, 0]], "relaxed_in": "r²SCAN+rVV10", "starting_structure": "a guess, made by putting other elements into another crystal's structure, with its cell estimated from like compounds, by learned potentials and a fit to DFT's volumes"}, "values": {"refractive_index_at_long_wavelengths": 1.77, "electronic_permittivity": 3.12, "refractive_index_at_589_nm": 1.79, "abbe_number": 41, "onset_of_direct_absorption_at_1_per_μm_eV": 4.43, "onset_above_band_gap_eV": 1.13, "onset_of_direct_absorption_at_10_per_μm_eV": 6.18, "direct_absorption_at_589_nm_per_μm": 0, "efficiency_of_an_ideal_solar_cell_0.5_μm_thick_by_direct_absorption_percent": 0.0}, "ground_state": {"method": "r²SCAN+rVV10", "program": "dft", "energy_above_hull_meV_per_atom": 0, "magnetic_order": "ferromagnetic", "kind_of_order_is_decided_in_this_method": false}, "notes_on_the_results": {"notes": ["Every transition is moved up by 2.09 eV, which makes the least direct gap 3.31 eV, as in HSE06. That is also its band gap.", "The transition across r²SCAN+rVV10's least direct gap, at L, is forbidden or nearly so: its Kane energy 2|p|²/m is under 0.01 eV. No transition at that point up to 3.0 eV higher has a mean Kane energy of 1 eV.", "Direct absorption that is under 1 per μm, but can still matter in a thick piece, begins at the least direct gap of 3.31 eV.", "Up to 10 eV, the mean ε₂, smoothed by 0.1 eV, has peaks of 0.24 at 4.7 eV, 1.8 at 6.5 eV and 4.0 at 7.8 eV.", "The shift exceeds the gap that it corrects, so the strength of the absorption near the edge is uncertain. Where that absorption is strong, the index is uncertain too, even at long wavelengths. In a magnet one shift for all transitions is crude, and those within an ion's own shell, which colour many such crystals, are missing. With Pa, spin–orbit coupling could lower the edge by anything from almost nothing to about 1.2 eV, and no value from this spectrum is corrected for that. If p, d or f levels of Pa form a band edge, spin–orbit coupling mixes them, which can brighten a weak or forbidden transition, though not one that parity forbids. r²SCAN+rVV10 misplaces the f levels of Pa, so the transitions from or to them are unreliable.", "The remaining notes are on the crystal's structure and ground state.", "The ground state's moments on protactinium are the spins alone, without the orbital moments that spin–orbit coupling brings. The real moments on protactinium, and their order, may be quite different, or they may vanish.", "The magnetic order is undecided, since the lowest states are too close to rank with confidence. The spins lie 7.9 Å or more apart and hardly couple, so they would be paramagnetic at all but the lowest temperatures.", "The gap depends on the order: in r²SCAN+rVV10 and on the same k-points, another state, with opposed spins and no net moment, has a gap that is 0.05 eV wider."]}, "run_times": {"this_property": ["HSE06 single point with band energies, 2 runs (9 atoms, 3×3×3 k-mesh, bands at 3 k-points, spin-polarised): 1.7 to 2.2 min each on 32 vCPUs (Intel Xeon).", "PBEsol+U single point, 2 runs (9 atoms, 2×2×2 k-mesh, spin-polarised): 6 to 7 s each on 4 vCPUs (Intel Xeon).", "PBEsol+U search for the lowest filling of the orbitals (9 atoms, 2×2×2 k-mesh, spin-polarised, light settings): 5 s on 4 vCPUs (Intel Xeon).", "r²SCAN+rVV10 single point with independent-particle optics, 2 runs (9 atoms, 128 k-points, spin-polarised): 59 s (1 k-point for the optics, 29 empty bands) and 11 min (71 empty bands, k·p interpolation between the k-points) on 4 vCPUs (Intel Xeon).", "Together these used 2.9 vCPU-hours."]}}